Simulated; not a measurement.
{"formula": "AlSbSe4", "space_group": "C2/m", "property": "optical response and colour of a metal", "method": {"name": "r²SCAN+rVV10", "program": "dft", "known_error": "In our tests on 21 metals, its reflectance near 633 nm missed the measured one by 4 percentage points in the median, but by 19 to 28 in copper, TiN and AuAl₂, and in an earlier test by 38 in VN."}, "notes": ["The spectrum is that of independent particles, without local fields or spin–orbit coupling. The free electrons' damping isn't calculated, but taken as 0.1 eV. The transitions between bands are smeared by 0.1 eV, and their lifetimes, which would smooth peaks and dips, are left out.", "A reflectance is a flat surface's at normal incidence, and the colour is that of its mirror reflection in daylight. They and ε are means over polarisations. The film is free-standing and has that mean ε, and the sunlight is AM1.5G. The sphere is far smaller than the wavelength, and a value for a range is a mean over photon energy.", "Local fields would change ε most for light polarised perpendicular to its layers.", "The lowest plasmon is taken as the first energy at which ε₁ rises through zero with an ε₂ under 2, or under 5 if that zero is sharp. The strongest peak of energy loss can lie far higher. Over 8 eV ε₁ often grazes zero, so the plasmon can be many eV wide, and another zero could have counted. Its energy hasn't been tested against measurement."], "values": {"unscreened_plasma_energy_of_free_electrons_eV": 1.82, "least_unscreened_plasma_energy_over_polarisations_eV": 1.49, "polarisation_of_plasmon_and_onset": "in the direction in which the crystal conducts best", "lowest_plasmon_eV": 18.55, "interband_onset_eV": null, "reflectance_percent": {"450 nm": 30, "550 nm": 28, "633 nm": 27, "650 nm": 26}, "permittivity_at_633_nm": {"ε1": 9.1, "ε2": 2.8}, "interband_ε2": {"0.5 eV": 1.7, "0.75 eV": 2.9, "1 eV": 3.8, "1.25 eV": 3.2, "1.5 eV": 3.0, "2 eV": 2.8, "3 eV": 4.6, "5 eV": 13}, "colour_CIELAB": {"L*": 60, "a*": -2, "b*": -2, "C*": 3}, "sunlight_absorbed_by_an_opaque_piece_percent": 73, "daylight_through_a_10_nm_film_percent": 61, "width_of_hyperbolic_range_eV": 0.0, "absorption_of_a_small_sphere_in_water_um2_per_um3": {"400 to 700 nm": 5.2, "700 to 1350 nm": 3.4}, "mean_interband_ε2_from_800_to_2500_nm": 3.1}, "structure": {"cell": {"a": 12.52, "b": 3.715, "c": 6.394, "beta": 98.63}, "sites": [["Al", "2a", 0, 0, 0], ["Sb", "2d", 0, 0.5, 0.5], ["Se", "4i", 0.1267, 0, 0.3561], ["Se", "4i", 0.3807, 0, 0.1222]], "relaxed_in": "r²SCAN+rVV10", "starting_structure": "a calculated one from the Alexandria database"}, "ground_state": {"method": "r²SCAN+rVV10", "program": "dft", "energy_above_hull_meV_per_atom": 67, "magnetic_order": "none"}, "notes_on_the_results": {"notes": ["The free electrons' plasma energy is 1.82 eV (2.3 at 15° from c, 1.6 along b and 1.5 at 24° from a). The plasmon is given for light polarised in the direction in which the crystal conducts best. That polarisation's ε₁ first rises through zero at 0.61 eV, but with an ε₂ of 5.0 that is too damped to count as a plasmon. With such a loss a zero counts only if its width is under a fifth of its energy, and this one's width is 0.22 eV, which depends on the assumed damping. The lowest zero that is sharp, or has little loss, is the plasmon at 18.55 eV.", "Up to 8 eV, the mean ε₂ of the transitions between bands has local peaks of 3.8 at 1.0 eV and 13 at 4.6 eV. For light polarised in the direction in which the crystal conducts best, the ε₂ of the transitions between bands is already over 1 at 0.3 eV, the lowest energy that is looked at, so no onset is given. A clear window, in which it stays under 1 just above the plasmon, is looked for only where the plasmon lies under 5 eV.", "At 633 nm, depending on the polarisation, the reflectance runs from 24 to 28%, a contrast of 4 points.", "The absorption of a small sphere of it in water has no strong, clear peak between 0.5 and 5 eV, but rises to 30 μm² per μm³ by 5 eV. The sphere's plasmon needs ε₁ near −3.5 and a small ε₂.", "From 6.63 eV to 7.81 eV, ε₁ is negative for one polarisation and positive for another, and that is the widest of several such stretches. But to count as hyperbolic it has to be larger in size than ε₂ in both, and no such range is 0.05 eV wide. Within that stretch it comes nearest at 7.00 eV, where ε is −1.8 + 6.1i along b and 2.2 + 5.6i at 21° from a."]}, "run_times": {"this_property": ["r²SCAN+rVV10 single point with independent-particle optics (6 atoms, 432 k-points, 84 bands, k·p interpolation between the k-points): 94 s on 4 vCPUs (AMD EPYC)."]}}